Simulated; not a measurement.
{"formula": "MnAu8Zn2", "space_group": "C2/m", "property": "electric field gradients and quadrupole couplings", "method": {"name": "r²SCAN", "program": "dft", "known_error": "These runs use the DFT code's usual PAW data, as the ground state did."}, "notes": ["The gradients are for atoms at rest. Vzz is the tensor's principal value of largest size. A coupling is the size of eQVzz/h, for the isotope's tabulated quadrupole moment Q (Stone, IAEA, INDC(NDS)-0833, 2021). A site's number counts its element's sites in the structure's order.", "Spin–orbit coupling is left out, which can move the gradients at and beside Au. In our tests it moved some heavy elements' by next to nothing, and Bi's in Bi₂Se₃ by over half.", "The gradients are those of the magnetic state, whose order, uneven filling of the orbitals or slight distortion can give a site a gradient or an asymmetry that the structure's symmetry forbids. Where it makes a site's atoms differ, the largest is given. An NQR line leaves out the hyperfine field of that order, which would split it.", "The remaining notes are on the crystal's structure and ground state.", "r²SCAN can give a metal moments that are too large, or that the real one lacks, and can choose the wrong order."], "caution": "Some of these results are doubtful; see the notes after them.", "structure": {"cell": {"a": 14.457, "b": 4.086, "c": 6.602, "beta": 109.47}, "sites": [["Mn", "2a", 0, 0, 0], ["Au", "4i", 0.1038, 0, 0.4569], ["Au", "4i", 0.1771, 0, 0.9205], ["Au", "4i", 0.3528, 0, 0.794], ["Au", "4i", 0.4595, 0, 0.2678], ["Zn", "4i", 0.2815, 0, 0.3458]], "relaxed_in": "r²SCAN", "starting_structure": "a calculated one from the Alexandria database"}, "values": {"sites": {"Mn": {"Vzz_1e21_V_per_m2": -1.68, "asymmetry": 0.39, "isotope": "55Mn", "quadrupole_coupling_size_MHz": 13.4, "highest_NQR_line_MHz": 3.92}, "Au1": {"Vzz_1e21_V_per_m2": 8.83, "asymmetry": 0.08, "Vzz_axis": "at 56° to its shortest bond (to Zn)", "isotope": "197Au", "quadrupole_coupling_size_MHz": 117, "highest_NQR_line_MHz": 58.5}, "Au2": {"Vzz_1e21_V_per_m2": 1.72, "asymmetry": 0.46, "Vzz_axis": "along its bonds to Au and Mn", "isotope": "197Au", "quadrupole_coupling_size_MHz": 22.8, "highest_NQR_line_MHz": 11.8}, "Au3": {"Vzz_1e21_V_per_m2": 11.6, "asymmetry": 0.79, "Vzz_axis": "at 51° to its shortest bond (to Zn)", "isotope": "197Au", "quadrupole_coupling_size_MHz": 153, "highest_NQR_line_MHz": 84.1}, "Au4": {"Vzz_1e21_V_per_m2": 4.23, "asymmetry": 0.89, "Vzz_axis": "at 43° to its shortest bond (to Zn)", "isotope": "197Au", "quadrupole_coupling_size_MHz": 56.0, "highest_NQR_line_MHz": 31.5}, "Zn": {"Vzz_1e21_V_per_m2": 1.97, "asymmetry": 0.65, "isotope": "67Zn", "quadrupole_coupling_size_MHz": 5.82, "highest_NQR_line_MHz": 1.63}}}, "ground_state": {"method": "r²SCAN", "program": "dft", "energy_above_hull_meV_per_atom": 9, "magnetic_order": "ferromagnetic"}, "notes_on_the_results": {"notes": ["At Au2, a coarser mesh of k-points changes the gradient by 21%.", "By Löwdin's projections in the DFT code, Au1's d orbitals hold 9.77 electrons, and dxy + dx²−y² − (dxz + dyz)/2 − dz² is −0.01, with z along the axis of Vzz; Au3's d orbitals hold 9.77 electrons, and dxy + dx²−y² − (dxz + dyz)/2 − dz² is −0.01, with z along the axis of Vzz; Au4's d orbitals hold 9.76 electrons, and dxy + dx²−y² − (dxz + dyz)/2 − dz² is −0.01, with z along the axis of Vzz. These counts move charge from anions to cations, so they compare only between sites with like neighbours, and to about 0.03 electron. A positive imbalance makes Vzz more positive, but uneven p orbitals, which aren't counted, often outweigh it.", "The gradient at Au1, Au2, Au3 and Au4 is less sure than the known error says. Those of linear gold(I) were 11 to 38% too small, and those of square-planar gold(III) up to 1.9 mm/s off, most of all where the measured one is near zero.", "At Mn and Zn, a coarser mesh of k-points may change the gradient by up to a quarter, or by 0.04 × 10²¹ V/m² where it is small.", "Where the asymmetry is near 1, Vzz's sign and axis say little."]}, "run_times": {"this_property": ["r²SCAN single point with electric field gradients (11 atoms, 1,024 k-points, spin-polarised): 71 s on 16 vCPUs (Intel Xeon).", "r²SCAN single point with electric field gradients on a coarser k-mesh as a check (11 atoms, 512 k-points, spin-polarised): 30 s on 16 vCPUs (Intel Xeon).", "r²SCAN single point (11 atoms, 576 k-points, spin-polarised): 98 s on 16 vCPUs (AMD EPYC).", "Together these used 53 vCPU-minutes."]}}